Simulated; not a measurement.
{"formula": "K2IrBr4F2", "space_group": "C2/m", "property": "refractive index and optical absorption", "method": {"name": "r²SCAN+rVV10 by independent particles, moved to HSE06's gap, without excitons, local fields, phonons or spin–orbit coupling", "program": "The DFT code (and the DFT code for the ground state's spin–orbit coupling)", "known_error": "We have no test on magnets, and in our tests on 54 other crystals with direct gaps over 1.2 eV, it missed the refractive index measured below the gap by 3% on average."}, "notes": ["Spin–orbit coupling, which is left out, may change the gap and this spectrum.", "The onsets share the error of HSE06's gap. In our one test on a magnet of a 4d or 5d metal HSE06's gap was about 2 eV wider than the measured one, and in 44 magnetic insulators of 3d metals it missed by 0.7 eV on average.", "The remaining notes are on the crystal's structure and ground state.", "Without a U, the gap in r²SCAN+rVV10 of a compound with moments on an open d shell can be several times too narrow.", "The magnetic orders were compared without spin–orbit coupling, which is strong on Ir, and can change which is lowest.", "r²SCAN+rVV10 can choose the wrong magnetic order, or give one to a crystal that really has none."], "caution": "Some of these results are doubtful; see the notes after them.", "structure": {"cell": {"a": 9.204, "b": 10.679, "c": 6.518, "beta": 134.24}, "sites": [["K", "4h", 0, 0.1919, 0.5], ["Ir", "2a", 0, 0, 0], ["Br", "4g", 0, 0.2335, 0], ["Br", "4i", 0.3165, 0, 0.507], ["F", "4i", 0.1461, 0, 0.8818]], "relaxed_in": "r²SCAN+rVV10", "starting_structure": "a calculated one from the Alexandria database"}, "values": {"refractive_index_at_long_wavelengths": 1.98, "electronic_permittivity": 3.96, "refractive_index_at_589_nm": 2.71, "refractive_index_at_589_nm_by_polarisation": {"at 9° from c": 1.87, "along b": 2.01, "nearly perpendicular to the bc plane": 4.23}, "birefringence_at_long_wavelengths": 0.438, "birefringence_at_589_nm": 2.361, "abbe_number": null, "onset_of_direct_absorption_at_1_per_μm_eV": 1.99, "onset_above_band_gap_eV": 0.5, "onset_of_direct_absorption_at_10_per_μm_eV": 2.14, "direct_absorption_at_589_nm_per_μm": 3.4, "efficiency_of_an_ideal_solar_cell_0.5_μm_thick_by_direct_absorption_percent": 19.2}, "ground_state": {"method": "r²SCAN+rVV10", "program": "The DFT code, and the DFT code for spin–orbit coupling, in r²SCAN's locally collinear form", "energy_above_hull_meV_per_atom": 26, "magnetic_order": "antiferromagnetic", "kind_of_order_is_decided_in_this_method": false}, "notes_on_the_results": {"notes": ["Every transition is moved up by 1.11 eV, which makes the least direct gap 1.50 eV, as in HSE06. That is also its band gap, to within 0.02 eV.", "The transition across r²SCAN+rVV10's least direct gap is forbidden or nearly so: its Kane energy 2|p|²/m is under 0.01 eV. No transition at that point up to 3.0 eV higher has a mean Kane energy of 1 eV.", "Direct absorption that is under 1 per μm, but can still matter in a thick piece, begins at the least direct gap of 1.50 eV.", "Some polarisation reaches 1 per μm at 1.74 eV, and each has done so by 2.17 eV. But they don't all reach it at once until 2.57 eV.", "Up to 8 eV, the mean ε₂, smoothed by 0.1 eV, has 5 peaks, of which the lowest in energy and the most prominent are 3.7 at 2.2 eV, 1.5 at 2.8 eV, 3.5 at 5.6 eV and 3.3 at 6.6 eV.", "Light of 589 nm lies above the direct gap, so the index there is the real part of a complex one, which we haven't tested and which can change fast with the wavelength. The mean index doesn't rise from 656 nm to 486, where it is 2.24 and 1.95, so it has no Abbe number.", "The mean indices, the absorption, its onsets and the efficiency are from n and k averaged over the three principal polarisations, whose permittivities are the eigenvalues of the complex tensor. The electronic permittivity is the mean of those eigenvalues in the static limit, and so needn't be the mean index squared. At 589 nm the three polarisations have indices of 1.87, 2.01 and 4.23, and coefficients 4πk/λ of 0.65, 0.96 and 8.7 per μm. The onsets that are given for single polarisations are for linear ones, which needn't be these. Where the polarisations differ much, a real film or powder can be far from their mean, depending on its grains' size and orientation.", "Sunlight (AM1.5G) offers 29.3 mA/cm² above the band gap of 1.49 eV, of which a film 500 nm thick on a mirror, with no reflection at its front, absorbs 17.7. With only the radiative loss of a perfect absorber with that gap, a film's efficiency would be 19.2%. That is as uncertain as the absorption near the edge.", "The shift exceeds the gap that it corrects, so the strength of the absorption near the edge is uncertain. Where that absorption is strong, the index is uncertain too, even at long wavelengths. In a magnet one shift for all transitions is crude, and those within an ion's own shell, which colour many such crystals, are missing. If p, d or f levels of Ir form a band edge, spin–orbit coupling mixes them, which can brighten a weak or forbidden transition, though not one that parity forbids, and can shrink the spread between polarisations.", "The remaining notes are on the crystal's structure and ground state.", "The magnetic order is undecided, since the orders that were compared may have ended in different structures or states.", "The pattern of the opposed spins is in doubt, since the order that was lowest in rougher runs seems to lack a change of structure by which the ground state gained.", "Against the structure on which the magnetic orders were first compared, the lowest one's relaxation strains the crystal by up to 8.0% and shifts atoms by up to 0.43 Å.", "Spin–orbit coupling takes the ground state's largest spin moment from 0.45 to 0.15 μB.", "The two runs' gaps are 0.49 eV with the coupling and 0.39 eV without it, and the gap that is given adds that change to the ground state's own. With the coupling, single spins ended up to 89° from their starting order and axis, so its changes include that.", "With spin–orbit coupling, Ir's spin density can point many ways within each atom, and r²SCAN has no unique form for that. The run with it takes the locally collinear form, which follows the spin's direction at each point. The gap and Ir's spin can depend strongly on that choice, and on the code. The projected form, which is the DFT code's default and takes only the spin along one axis, tends to give narrower gaps, and the multicollinear form wider ones. None is known to be the most accurate."]}, "run_times": {"this_property": ["HSE06 single point with band energies (18 atoms, 18 k-points, bands at 6 k-points, spin-polarised): 81 s on 16 vCPUs (Intel Xeon).", "r²SCAN+rVV10 single point with independent-particle optics (18 atoms, 96 k-points, 48-point k-mesh for the optics, 171 bands, k·p interpolation between the k-points, spin-polarised): 72 s on 16 vCPUs (AMD EPYC).", "r²SCAN+rVV10 single point with independent-particle optics (18 atoms, 96 k-points, 1 k-point for the optics, 33 empty bands, spin-polarised): 50 s on 16 vCPUs (Intel Xeon).", "Together these used 54 vCPU-minutes."]}}